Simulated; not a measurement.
{"formula": "CuI", "space_group": "F-43m", "property": "relaxed structure and ground state", "method": {"name": "BLYP", "program": "dft", "in_general": "The crystal is relaxed with density functional theory in a plane-wave PAW code, using BLYP, a GGA functional, with spin. DFT starts from a learned potential's guess (PET-MAD or PET-OMat) where that lies near the starting structure, and from the starting structure too where the guess goes far. A few collinear magnetic orders are tried wherever a moment survives, and the relaxation keeps the starting symmetry unless such an order lowers it. All this is at 0 K, for perfectly ordered crystals, without zero-point energy, spin–orbit coupling, a Hubbard U or long-range dispersion forces.", "caveats": ["Spin–orbit coupling, which is left out, may narrow this gap. In our tests on 207 iodides, pooled over methods from PBE and r²SCAN to hybrids and G₀W₀, it took 0.2 eV off the gap in the median, and up to 0.5."]}, "structure": {"cell": {"a": 6.251}, "sites": [["Cu", "4a", 0, 0, 0], ["I", "4c", 0.25, 0.25, 0.25]], "relaxed_in": "BLYP", "starting_structure": "a measured one from the Crystallography Open Database", "before_relaxation": {"space_group": "F-43m", "cell": {"a": 6.054}, "sites": [["Cu", "4a", 0, 0, 0], ["I", "4c", 0.25, 0.25, 0.25]]}}, "values": {"volume_Å3_per_atom": 30.53, "density_g_per_cm3": 5.18, "formation_energy_eV_per_atom": -0.208, "band_gap_eV": 0.93, "least_direct_gap_eV": 0.93, "magnetic_order": "none"}, "measured": ["Measured at an unlisted temperature: a = 6.054 Å (Hull and Keen, Physical Review B, 1994; COD 9013920). The relaxed volume is 10.1% larger."], "notes_on_the_results": {"notes": ["Relaxed CuI: space group F-43m, 2 atoms in the primitive cell, 30.53 Å³ per atom, 5.18 g/cm³", "Neighbours: Cu has 4 I at 2.71 Å [CuI₄ tetrahedron]. I has 4 Cu at 2.71 Å.", "Formation energy: −0.208 eV per atom, from fcc Cu (space group Fm-3m) and solid I₂ (space group Cmce).", "Magnetism: no moments. No lower state came from starting with parallel or opposed spins.", "Band gap (BLYP): 0.93 eV, direct, at Γ. Spin–orbit coupling, which is left out, may narrow this gap. In our tests on 207 iodides, pooled over methods from PBE and r²SCAN to hybrids and G₀W₀, it took 0.2 eV off the gap in the median, and up to 0.5."]}, "run_times": {"this_calculation": ["BLYP single point, 5 runs: from 1 s (2 atoms, 6×6×6 k-mesh, light settings) to 8 s (2 atoms, 12×12×12 k-mesh) on 4 vCPUs, summing to 17 s.", "BLYP relaxation, 2 runs (2 atoms): 2 s (7×7×7 k-mesh, 2 steps) and 5 s (6×6×6 k-mesh, 5 steps) on 4 vCPUs (Intel Xeon).", "BLYP single point with band energies, 2 runs (2 atoms, 7×7×7 k-mesh): 1 s (bands at 2 k-points) and 3 s (bands at 72 k-points) on 4 vCPUs (Intel Xeon).", "Together these used 1.9 vCPU-minutes."]}}